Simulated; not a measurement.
{"formula": "BaSrZn2O2Se2", "space_group": "P3m1", "property": "point defect", "of": {"defect": "Li on Sr's site"}, "method": {"name": "HSE06 supercell at one k-point, with the atoms held where r²SCAN left them after a search in PBEsol, and corrected for its size", "program": "VASP 6.6.1, with our DFT code for the band gap and the permittivities, and pydefect 0.10.1 for the correction", "known_error": "Only two deep acceptors' levels were checked, which were 0.06 and 0.13 eV deeper than measured; it binds localised holes less deeply than our study in r²SCAN, by up to 2 eV in the widest gaps."}, "notes": ["Charges from +1 to −1 were calculated, in a supercell of 56 atoms whose images lie 10.8 Å apart. There, at one mean-value k-point, away from Γ, VASP relaxed ten defect structures with PBEsol, and then, with r²SCAN, the best at each charge that the defect held. A relaxation stops, often at its first step in the second functional, once it is predicted to gain under 4 meV more in the first or 8 meV in the second, and that gain is counted. One that runs out of steps may have up to 50 meV left. The size correction (after Kumagai and Oba) uses a static permittivity of 9.0 to 11.9 by axis.", "Only the nearest neighbours are listed, so longer bonds may be left out.", "The remaining notes are on the crystal's structure and ground state.", "The gap in r²SCAN is typically 20 to 30% too narrow, by our tests."], "caution": "Some of these results are doubtful; see the notes after them.", "structure": {"cell": {"a": 4.091, "c": 12.048}, "sites": [["Ba", "1a", 0, 0, 0], ["Sr", "1b", "1/3", "2/3", 0.4996], ["Zn", "1c", "2/3", "1/3", 0.2891], ["Zn", "1c", "2/3", "1/3", 0.7716], ["O", "1c", "2/3", "1/3", 0.4456], ["O", "1c", "2/3", "1/3", 0.9285], ["Se", "1a", 0, 0, 0.6974], ["Se", "1b", "1/3", "2/3", 0.2145]], "relaxed_in": "r²SCAN", "starting_structure": "a calculated one from the Open Quantum Materials Database"}, "values": {"host_band_gap_eV": 3.14, "stable_charges": [0, -1], "further_charges_may_be_stable": true, "transition_levels": [{"charges": "0/-1", "above_valence_band_eV": null, "below_conduction_band_eV": null}]}, "ground_state": {"method": "r²SCAN", "program": "our DFT code", "energy_above_hull_meV_per_atom": 24, "magnetic_order": "none"}, "notes_on_the_results": {"notes": ["VASP then ran HSE06 on two of the defect's structures and on the perfect cell, with the atoms held. Those are the states that were stable in r²SCAN or might become so, and the hybrid hasn't tested any other charge. The valence-band top is the perfect cell's highest level, moved by r²SCAN's step from its k-point to the true top, and the gap of 3.1 eV is HSE06's by our DFT code.", "As the Fermi level rises through the gap, the defect's charge goes from 0 to −1. (0/−1) isn't settled: at a charge of 0, the study in r²SCAN, with self-interaction taken out, traps its hole, and the hybrid binds it less than that study does, and by under 0.6 eV if at all, on a structure from that study. It isn't known whether the defect can turn positive.", "Counting from the valence-band top, the study from r²SCAN's energies, in the same gap, has (0/−1) at 0.77 eV. That study's energy at a charge of 0 isn't plain r²SCAN's, whose self-interaction tends to spread a carrier. The trapped hole's energy is taken from its orbital, as calculated in the same structure without that carrier.", "At a charge of −1, it has 3 O at 2.20 to 2.28 Å and 1 Se at 3.17 Å, where Sr had 3 O at 2.45 Å and 4 Se at 3.36 to 3.43 Å (of which 3 Se are now 3.66 to 3.70 Å away), and lies 0.4 Å off the site.", "With self-interaction taken out, the study in r²SCAN traps a hole 0.77 eV from the valence-band top, at a charge of 0. Methods can differ by half an eV or more on such a carrier, even on one structure.", "These further numbers aren't settled. A state at a charge of 0 isn't counted, since a carrier is bound less than in r²SCAN with its self-interaction taken out. If it is counted, then by HSE06's own states, at 0 and −1, (0/−1) lies 0.42 eV above the valence-band top.", "No starting structure put a second hole into the first one's distortion, so a state with two may lie lower than any here, which would deepen its level or add one.", "HSE06 often makes so wide a gap too narrow, by a few tenths of an eV or, in the widest, by over 2 eV, so levels may lie further from one edge or both than is given, and one just inside the true gap may be missed."]}, "run_times": {"this_property": ["Our DFT code, r²SCAN single point (8 atoms, 72 k-points): 9 s on 4 vCPUs (AMD EPYC).", "Our DFT code, HSE06 single point (8 atoms, 72 k-points): 26 s on 16 vCPUs (AMD EPYC).", "Our DFT code, r²SCAN single point with band energies (8 atoms, 144 k-points, bands at 4 k-points): 9 s on 4 vCPUs (AMD EPYC).", "Our DFT code, r²SCAN DFPT Γ-point phonons, permittivity and Born charges with their ground state (8 atoms, 144 k-points, further k-points of its own for the field's response): 45 s on 16 vCPUs (AMD EPYC).", "pydefect, finite-size charge corrections, 15 runs: 2 to 4 s each on 4 vCPUs, summing to 41 s.", "Its runs, timed or not, include those on the perfect crystal, and the semilocal search for the defect's structures."]}}